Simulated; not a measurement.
{"formula": "Ca2Au5Si2", "space_group": "P4/mmm", "property": "electric field gradients and quadrupole couplings", "method": {"name": "r²SCAN", "program": "dft", "known_error": "In our tests on 74 crystals, 83 quadrupole couplings of various elements lay typically 10% from the measured ones, and within 25% four times in five, though small ones can be far off."}, "notes": ["Spin–orbit coupling is left out, which can move the gradients at and beside Au. In our tests it moved some heavy elements' by next to nothing, and Bi's in Bi₂Se₃ by over half."], "caution": "Some of these results are doubtful; see the notes after them.", "structure": {"cell": {"a": 4.437, "c": 8.843}, "sites": [["Ca", "1a", 0, 0, 0], ["Ca", "1b", 0, 0, 0.5], ["Au", "1c", 0.5, 0.5, 0], ["Au", "4i", 0, 0.5, 0.2372], ["Si", "2h", 0.5, 0.5, 0.3645]], "relaxed_in": "r²SCAN", "starting_structure": "a calculated one from the Alexandria database"}, "values": {"sites": null}, "ground_state": {"method": "r²SCAN", "program": "dft", "energy_above_hull_meV_per_atom": 55, "magnetic_order": "none"}, "notes_on_the_results": {"notes": ["The gradients are for atoms at rest. Vzz is the tensor's principal value of largest size, in 10²¹ V/m², and η its asymmetry. C_Q is the size of eQVzz/h, for ¹⁹⁷Au, which has spin 3/2 and Q = +547 mb (Stone, IAEA, INDC(NDS)-0833, 2021). A site's number counts its element's sites in the structure's order. None is given as a value, since a gradient at Au didn't settle.", "The gradient at Au1 didn't settle, since its Vzz of about +0.66 changes by 0.28 on a coarser mesh of k-points.", "At Au2, Vzz = −19.4 at right angles to c and η = 0.71, so ¹⁹⁷Au has C_Q = 257 MHz and its NQR line at 139 MHz.", "By Löwdin's projections, Au2's d orbitals hold 9.64 electrons, and dxy + dx²−y² − (dxz + dyz)/2 − dz² is +0.08, with z along the axis of Vzz. These counts move charge from anions to cations, so they compare only between sites with like neighbours, and to about 0.03 electron. A positive imbalance makes Vzz more positive, but uneven p orbitals, which aren't counted, often outweigh it.", "Vzz at other sites: Ca1 +1.57, Ca2 −1.07, Si +1.42.", "At another element's site that isn't called unsure, a coarser mesh of k-points may change the gradient by up to a quarter, or by 0.04 × 10²¹ V/m² where it is small."]}, "run_times": {"this_property": ["r²SCAN single point with electric field gradients (9 atoms, 2,366 k-points, 800 eV cutoff): 42 s on 16 vCPUs (AMD EPYC).", "r²SCAN single point with electric field gradients (9 atoms, 980 k-points, 800 eV cutoff): 71 s on 4 vCPUs (AMD EPYC).", "r²SCAN single point (9 atoms, 512 k-points): 22 s on 4 vCPUs (AMD EPYC).", "Together these used 17 vCPU-minutes."]}}